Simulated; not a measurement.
{"formula": "Sc2Zr3", "space_group": "R-3m", "property": "electric field gradients and quadrupole couplings", "method": {"name": "r²SCAN", "program": "dft", "known_error": "In our tests on 74 crystals, none a known magnet or with a U, 83 quadrupole couplings lay typically 10% from the measured ones, but small ones can be far off, and in four salts with nearly degenerate d orbitals Fe's Mössbauer splittings were mostly 1.6 to 3 times too large."}, "notes": ["The gradients are for atoms at rest. Vzz is the tensor's principal value of largest size. A coupling is the size of eQVzz/h, for the isotope's tabulated quadrupole moment Q (Stone, IAEA, INDC(NDS)-0833, 2021). A site's number counts its element's sites in the structure's order.", "The gradients are those of the magnetic state, whose order, uneven filling of the orbitals or slight distortion can give a site a gradient or an asymmetry that the structure's symmetry forbids. Where it makes a site's atoms differ, the largest is given. An NQR line leaves out the hyperfine field of that order, which would split it.", "The remaining notes are on the crystal's structure and ground state.", "Another structure of this formula, one from our own calculations in space group P-1, lies 76 meV per atom below the crystal."], "caution": "Some of these results are doubtful; see the notes after them.", "structure": {"cell": {"a": 3.218, "c": 39.778}, "sites": [["Sc", "6c", 0, 0, 0.4], ["Zr", "3a", 0, 0, 0], ["Zr", "6c", 0, 0, 0.1987]], "relaxed_in": "r²SCAN", "starting_structure": "a calculated one from the Alexandria database"}, "values": {"sites": {"Sc": {"Vzz_1e21_V_per_m2": -2.15, "asymmetry": 0.0, "Vzz_axis": "along c", "isotope": "45Sc", "quadrupole_coupling_size_MHz": 11.4, "highest_NQR_line_MHz": 2.45}, "Zr1": {"Vzz_1e21_V_per_m2": 1.94, "asymmetry": 0.0, "isotope": "91Zr", "quadrupole_coupling_size_MHz": 8.27, "highest_NQR_line_MHz": 2.48}, "Zr2": {"Vzz_1e21_V_per_m2": 1.8, "asymmetry": 0.0, "isotope": "91Zr", "quadrupole_coupling_size_MHz": 7.65, "highest_NQR_line_MHz": 2.3}}}, "ground_state": {"method": "r²SCAN", "program": "dft", "energy_above_hull_meV_per_atom": 90, "magnetic_order": "antiferromagnetic"}, "notes_on_the_results": {"notes": ["At Zr1 and Zr2, a coarser mesh of k-points may change the gradient by up to a quarter, or by 0.04 × 10²¹ V/m² where it is small.", "The remaining notes are on the crystal's structure and ground state.", "DFT often gives a metal weak moments that the real one lacks, so this one's may not be real."]}, "run_times": {"this_property": ["r²SCAN single point with electric field gradients, 2 runs (5 atoms, spin-polarised): 2.7 min (1,600 k-points) and 4.2 min (3,125 k-points) on 16 vCPUs (AMD EPYC)."]}}